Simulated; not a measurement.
{"formula": "Co2Rh4Ir5", "space_group": "C2/m", "property": "plasma frequency and Fermi velocity", "method": {"name": "r²SCAN", "program": "The DFT code and BoltzTraP2 26.3.1", "known_error": "In our tests on 28 metals, its plasma frequencies missed the measured ones by 13% in the median and were mostly too high, most of all in the magnets Fe and FeSn, at 1.7 and 2.6 times the measured."}, "notes": ["BoltzTraP2 interpolated the bands from 12651 irreducible k-points. The sums over the Fermi surface are at 300 K, without spin–orbit coupling. The plasma frequency is Drude's, unscreened. All electrons are taken to have one mean free path λ, which isn't calculated. Correlations that make electrons heavier are left out.", "These are the figures of the magnetic order that is given, and can change much with that order.", "The remaining notes are on the crystal's structure and ground state.", "r²SCAN puts the magnetic metals Cr, Fe and Co too low in energy beside many of their compounds, so one that has been made can seem unstable, most of all where that element is among its competing phases.", "r²SCAN can give a metal moments that are too large, or that the real one lacks, and can choose the wrong order."], "structure": {"cell": {"a": 17.52, "b": 2.685, "c": 6.547, "beta": 104.66}, "sites": [["Co", "4i", 0.0898, 0, 0.7283], ["Rh", "4i", 0.181, 0, 0.456], ["Rh", "4i", 0.4563, 0, 0.6333], ["Ir", "2a", 0, 0, 0], ["Ir", "4i", 0.2748, 0, 0.1834], ["Ir", "4i", 0.3643, 0, 0.9142]], "relaxed_in": "r²SCAN", "starting_structure": "a calculated one from the Alexandria database"}, "values": {"plasma_frequency_eV": 4.49, "rms_fermi_velocity_1e5_m_per_s": 3.14, "resistivity_times_mean_free_path_1e-16_ohm_m2": 8.65, "lowest_plasma_frequency_eV": 2.88, "highest_plasma_frequency_eV": 6.43, "resistivity_times_mean_free_path_along_best_axis_1e-16_ohm_m2": 4.73, "resistivity_times_mean_free_path_along_worst_axis_1e-16_ohm_m2": 16.3}, "ground_state": {"method": "r²SCAN", "program": "dft", "energy_above_hull_meV_per_atom": 43, "magnetic_order": "antiferromagnetic"}, "notes_on_the_results": {"notes": ["The plasma frequency is 6.43 eV along b, 3.29 at 16° from the normal to the bc plane and 2.88 at 16° from c, with a root mean square of 4.49. On their own k-mesh, these sums have 1.06 states per eV and atom at the Fermi level.", "The resistivity times λ is 4.73 × 10⁻¹⁶ Ω m² along b, 13.5 at 17° from the normal to the bc plane and 16.3 at 17° from c, with a harmonic mean of 8.65."]}, "run_times": {"this_property": ["r²SCAN single point with band energies, 94 runs (22 atoms, 360 k-points, spin-polarised): from 81 s to 7.6 min (both of those: bands at 230 k-points) on 16 vCPUs, summing to 4.8 h.", "BoltzTraP2, band interpolation and Boltzmann transport, 4 runs (22 atoms, 58 bands): from 8 s (91 irreducible k-points) to 21 s (1,496 irreducible k-points) on 4 vCPUs (AMD EPYC), summing to 50 s.", "BoltzTraP2, band interpolation and Boltzmann transport, 2 runs (22 atoms, 58 bands): 76 s (3,961 irreducible k-points) and 13 min (12,651 irreducible k-points) on 32 vCPUs.", "Together these used 85 vCPU-hours."]}}